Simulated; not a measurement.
{"formula": "Ag2CdGeTe3Se", "space_group": "Cm", "property": "point defect", "of": {"defect": "Te on Se's site"}, "method": {"name": "r²SCAN+rVV10 supercell at one k-point, searched from several starting structures in PBEsol, corrected for its size, and set against HSE06's band edges", "program": "VASP 6.6.1, with our DFT code for the band edges and the permittivity, and pydefect 0.10.1 for the correction", "known_error": "This sort of defect wasn't checked systematically, but donors' levels deeper than 0.1 eV were 0.4 eV from measured ones on average, and anion vacancies' 0.6 eV; formation energies were 0.5 eV off for Schottky and Frenkel pairs, nearly all in halides, and a like calculation of neutral oxygen vacancies was 0.8 eV off."}, "notes": ["An electron that might trap itself beside it wasn't sought. Only the nearest neighbours are listed, so longer bonds may be left out.", "The remaining notes are on the crystal's structure and ground state.", "The ground state's two gaps alone don't show whether spin–orbit coupling has inverted the bands.", "r²SCAN+rVV10 puts Cu's and Ag's filled d levels too high, so such a compound's gap is typically 0.6 to 1.1 eV too narrow, and can close.", "With spin–orbit coupling a gap in r²SCAN+rVV10 is usually too narrow, unless the bands are inverted, so it needn't be nearer the real one than the gap without."], "caution": "Some of these results are doubtful; see the notes after them.", "structure": {"cell": {"a": 8.714, "b": 8.848, "c": 7.561, "beta": 124.39}, "sites": [["Ag", "4b", 0, 0.2339, 0], ["Cd", "2a", 0.5094, 0, 0.4776], ["Ge", "2a", 0.0196, 0, 0.4802], ["Te", "2a", 0.6554, 0, 0.2217], ["Te", "4b", 0.1229, 0.234, 0.7317], ["Se", "2a", 0.1312, 0, 0.2537]], "relaxed_in": "r²SCAN+rVV10", "starting_structure": "a calculated one from the Open Quantum Materials Database"}, "values": {"host_band_gap_eV": 0.64, "stable_charges": [0], "transition_levels": [], "formation_energy_with_fermi_level_at_valence_band_top_eV": {"0": -0.06}, "formation_energy_with_fermi_level_in_mid_gap_eV": -0.06, "growth_for_these_energies": {"favours_the_defect": "most", "chemical_potentials_from_elements_at_0_K_eV": {"Te": 0.0, "Se": -0.42}, "in_equilibrium_with": ["the phases into which the crystal would decompose, in its place", "solid CdSe from the Materials Project", "solid CdTe from the Materials Project"]}, "opposite_growth": {"chemical_potentials_from_elements_at_0_K_eV": {"Te": 0.0, "Se": -0.41}, "in_equilibrium_with": ["the phases into which the crystal would decompose, in its place", "elemental Te", "solid CdSe from the Materials Project", "solid GeTe from Alexandria", "solid Cd₂GeSe₄ (structure by analogy)"], "adds_to_formation_energy_eV": 0.01}}, "ground_state": {"method": "r²SCAN+rVV10", "program": "our DFT code", "energy_above_hull_meV_per_atom": 27, "magnetic_order": "none"}, "notes_on_the_results": {"notes": ["Charges from +2 to −2 were calculated, in a supercell of 48 atoms whose images lie 11.6 Å apart. There, at one mean-value k-point, away from Γ, VASP relaxed 15 defect structures with PBEsol, and then, with r²SCAN+rVV10, the best at each charge that the defect held. A relaxation stops, often at its first step in the second functional, once it is predicted to gain under 4 meV more in the first or 8 meV in the second, and that gain is counted. One that runs out of steps may have up to 50 meV left. The size correction (after Kumagai and Oba) uses a static permittivity of 11.3 to 12.0 by axis, from our DFT code's perturbation theory with r²SCAN. That functional gives this crystal a direct gap of only 0.30 eV, so the permittivity is a rough one, from a coarse k-mesh that avoids the points of high symmetry.", "Aligned by the mean electrostatic potential, HSE06's valence-band top lies 0.27 eV below r²SCAN+rVV10's, and its conduction-band bottom 0.14 eV above r²SCAN+rVV10's, whose gap is 0.23 eV with the supercell's settings. These values leave out spin–orbit coupling, which narrows the ground state's gap by 0.11 eV. Unless it is said below, a deep level stays put while those edges move, so its depth changes by that edge's shift.", "The defect is neutral at every Fermi level, with no level in the gap.", "At a charge of 0, it has 1 Ge at 2.59 Å, 2 Ag at 2.71 Å and 1 Cd at 2.85 Å, where Se had 1 Ge at 2.40 Å, 2 Ag at 2.61 Å and 1 Cd at 2.72 Å.", "These energies put the crystal 27 meV per atom above its competing phases of other formulas, which is within the functional's error, so it is taken as level with them, which narrows the chemical potentials' range or fixes them.", "When neutral it costs about nothing, so it mixes freely with the host."]}, "run_times": {"this_property": ["Our DFT code, r²SCAN single point, 2 runs (8 atoms): 9 s (36 k-points) and 26 s (180 k-points) on 4 vCPUs (AMD EPYC).", "Our DFT code, r²SCAN single point with band energies (8 atoms, 100 k-points, bands at 147 k-points): 17 s on 16 vCPUs (AMD EPYC).", "Our DFT code, r²SCAN single point with band energies, 3 runs (8 atoms): from 18 s (75 k-points, bands at 4 k-points) to 22 s (100 k-points, bands at 30 k-points) on 4 vCPUs (AMD EPYC), summing to 59 s.", "Our DFT code, HSE06 single point with band energies, 2 runs (8 atoms, 75 k-points): 2.5 min (bands at 3 k-points) and 5.2 min (bands at 5 k-points) on 16 vCPUs (AMD EPYC).", "Our DFT code, HSE06 single point (8 atoms, 75 k-points): 2.1 min on 16 vCPUs (AMD EPYC).", "Our DFT code, r²SCAN DFPT permittivity and Born charges with their ground state (8 atoms, 32 k-points): 3.3 min on 16 vCPUs (AMD EPYC).", "Our DFT code, r²SCAN DFPT Γ-point phonons with their ground state (8 atoms, 32 k-points): 12 min on 16 vCPUs (AMD EPYC).", "pydefect, finite-size charge corrections, 12 runs: 2 to 3 s each on 4 vCPUs, summing to 29 s.", "Its runs, timed or not, include those on the perfect crystal, and any on an element, but not those behind its hull of competing phases."]}}